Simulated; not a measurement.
{"material": "amorphous Zr₀.₈Ta₀.₂O₂.₁ on Si", "family": "amorphous insulators on silicon, germanium and other cubic channels", "design": {"channel": "Si", "host": "Zr", "guest": "Ta", "share": 0.2, "nitrogen": 0}, "what": "one periodic stack of amorphous Zr₀.₈Ta₀.₂O₂.₁ and Si(001), with two interfaces", "formula": "Ta8Zr32O100Si88", "method": "A stack is periodic, with two abrupt interfaces on Si(001), and has no native oxide, interlayer, hydrogen or fixed charge. The insulator has just enough extra anions to take the electrons of the faces' cut bonds. The insulator was melted and quenched between the faces by the learned potential PET-MAD, with every mass set to 25 u, under restraints that keep the channel whole, its back bonds free of anions, the anions apart and the film unpolarised. Then r²SCAN relaxed it for up to about eight steps at one k-point, with the channel's inner planes held, and lined up the two sides by the potentials at their atoms. The insulator's edges are medians over 6 cells of the glass alone, which PET-MAD quenched and r²SCAN relaxed. They are from PBE0 with 1/ε∞ of exact exchange, in one snapshot of PET-MAD's zero-point and 300 K vibrations. The channel's edges are HSE06's at r²SCAN's lattice, with the valence edge raised as spin–orbit coupling raises r²SCAN's. The code is our DFT code, but for the channel's lattice and spin–orbit shift and the glass's ε∞, which are VASP's.", "check_against_measurements": {"summary": "This method failed its check, against internal photoemission from one group on 12 channels and photoemission from seven groups on silicon. Between channels, a change in the insulator's conduction edge over the channel's valence edge was 0.68 eV off (root mean square), where 0.5 was allowed and predicting no change gives 0.70. A change of insulator was 0.69 eV off for electrons, against 0.64, and 0.87 for holes, against 0.92. Without silica, both were about twice as far off as predicting no change. Against internal photoemission, the conduction edges of insulators other than silica lay 0.5 eV too low on silicon, on average, and 0.5 eV too high on germanium. Barriers for holes were 0.7 eV too high on average, and Al₂O₃'s and HfO₂'s on silicon 0.9 to 2.3 eV too high. Nine of the alloy channels weren't compared, SiGe among them. The channel's gap, which the barrier for electrons subtracts, is unchecked, as are the density, the permittivity and the bonds.", "properties": {}}, "caveats": ["The potential feels no long-range field, and it sets where the ions near the interface end up, and so the interface's dipole. Melting eight pairs again in r²SCAN moved their mean barriers by up to 0.7 eV, and the standard errors leave that out.", "A stack has a gap if r²SCAN gives it over 0.3 eV at its one k-point. The others are averaged in, and the mean is unsound if they are the majority.", "By our own rule, a cell is partly crystallised if its cations' strongest Bragg peak is over half a perfect crystal's. Glassy ones have 0.15 to 0.4 of it, and some lie between.", "The hybrid's gaps of these glasses can miss those of real films by about 2 eV either way. Silica's is 9.9 eV against a measured 8.9 (Afanas'ev and Stesmans, 2000)."], "why_null": "On silicon, melts by this potential put the conduction edges of Al₂O₃, AlN and ZrO₂ 0.9 to 1.7 eV below those from internal photoemission, so such melts' barriers are left null where the cations are mostly Al or mostly Zr.", "against_photoemission": "This very pair wasn't compared. In the check's ZrO₂ on Si, the insulator's conduction edge over the channel's valence edge is 0.57 eV below the median of 3 series of measurements (whose values span 1.0 eV), and the barrier for holes is 0.30 eV above the median of 3 series of measurements (whose values span 0.6 eV). This design may miss by another amount.", "this_stack": {"electron_barrier_ev": null, "hole_barrier_ev": null, "r2scan_gap_at_one_k_point_ev": 0.773}, "mean_of_all_stacks": {"electron_barrier_ev": null, "hole_barrier_ev": null, "percent_with_a_gap": 100.0}, "partly_crystallised": false, "strongest_bragg_peak_of_the_cations": 0.255, "mean_atom_of_the_channel_faces": {"bonds_to_insulator_anions": 1.938, "bonds_to_insulator_cations": 0.0, "bonds_along_the_face": 0.0, "share_with_under_four_bonds": 0.062}, "largest_force_left_ev_angstrom": 0.101, "quench_ps": 13.8, "structure_from_learned_potential": {"lattice_angstrom": [[10.88, 0.0, 0.0], [0.0, 10.88, 0.0], [0.0, 0.0, 32.525]], "sites_fractional": [["Si", 0.0081, 0.9782, 0.4202], ["Si", 0.284, 0.291, 0.4029], ["Si", 0.017, 0.5352, 0.4217], ["Si", 0.2407, 0.7263, 0.4177], ["Si", 0.5063, 0.0304, 0.4108], ["Si", 0.728, 0.2172, 0.4236], ["Si", 0.4791, 0.4922, 0.4195], ["Si", 0.7767, 0.7929, 0.4257], ["Si", 0.1116, 0.3854, 0.3778], ["Si", 0.3802, 0.1372, 0.3667], ["Si", 0.1331, 0.8691, 0.3753], ["Si", 0.3764, 0.6224, 0.374], ["Si", 0.633, 0.3786, 0.3825], ["Si", 0.8821, 0.1211, 0.3813], ["Si", 0.6274, 0.8789, 0.3787], ["Si", 0.872, 0.6383, 0.3806], ["Si", 0.9972, 0.2483, 0.3364], ["Si", 0.2492, 0.0001, 0.3333], ["Si", 0.0, 0.7503, 0.3348], ["Si", 0.249, 0.4988, 0.3339], ["Si", 0.514, 0.2662, 0.3326], ["Si", 0.7541, 0.002, 0.336], ["Si", 0.504, 0.7523, 0.3355], ["Si", 0.7528, 0.5042, 0.3381], ["Si", 0.125, 0.125, 0.2927], ["Si", 0.375, 0.375, 0.2927], ["Si", 0.125, 0.625, 0.2927], ["Si", 0.375, 0.875, 0.2927], ["Si", 0.625, 0.125, 0.2927], ["Si", 0.875, 0.375, 0.2927], ["Si", 0.625, 0.625, 0.2927], ["Si", 0.875, 0.875, 0.2927], ["Si", 0.0, 0.0, 0.2509], ["Si", 0.25, 0.25, 0.2509], ["Si", 0.0, 0.5, 0.2509], ["Si", 0.25, 0.75, 0.2509], ["Si", 0.5, 0.0, 0.2509], ["Si", 0.75, 0.25, 0.2509], ["Si", 0.5, 0.5, 0.2509], ["Si", 0.75, 0.75, 0.2509], ["Si", 0.125, 0.375, 0.2091], ["Si", 0.375, 0.125, 0.2091], ["Si", 0.125, 0.875, 0.2091], ["Si", 0.375, 0.625, 0.2091], ["Si", 0.625, 0.375, 0.2091], ["Si", 0.875, 0.125, 0.2091], ["Si", 0.625, 0.875, 0.2091], ["Si", 0.875, 0.625, 0.2091], ["Si", 0.0, 0.25, 0.1673], ["Si", 0.25, 0.0, 0.1673], ["Si", 0.0, 0.75, 0.1673], ["Si", 0.25, 0.5, 0.1673], ["Si", 0.5, 0.25, 0.1673], ["Si", 0.75, 0.0, 0.1673], ["Si", 0.5, 0.75, 0.1673], ["Si", 0.75, 0.5, 0.1673], ["Si", 0.125, 0.125, 0.1254], ["Si", 0.375, 0.375, 0.1254], ["Si", 0.125, 0.625, 0.1254], ["Si", 0.375, 0.875, 0.1254], ["Si", 0.625, 0.125, 0.1254], ["Si", 0.875, 0.375, 0.1254], ["Si", 0.625, 0.625, 0.1254], ["Si", 0.875, 0.875, 0.1254], ["Si", 0.9992, 0.0027, 0.0833], ["Si", 0.2502, 0.2477, 0.0823], ["Si", 0.9987, 0.4989, 0.0845], ["Si", 0.2555, 0.7469, 0.0843], ["Si", 0.501, 0.0017, 0.0818], ["Si", 0.7478, 0.2507, 0.083], ["Si", 0.5023, 0.4976, 0.0816], ["Si", 0.7476, 0.7513, 0.0828], ["Si", 0.1181, 0.3692, 0.0425], ["Si", 0.3759, 0.1287, 0.0382], ["Si", 0.1292, 0.8752, 0.045], ["Si", 0.3811, 0.6256, 0.0399], ["Si", 0.6229, 0.3699, 0.0383], ["Si", 0.8764, 0.13, 0.0412], ["Si", 0.6303, 0.8782, 0.0388], ["Si", 0.8702, 0.6205, 0.043], ["Si", 0.9752, 0.2721, 0.9964], ["Si", 0.2683, 0.9784, 0.0005], ["Si", 0.0199, 0.7293, 0.0067], ["Si", 0.2241, 0.5164, 0.0054], ["Si", 0.5205, 0.2249, 0.9926], ["Si", 0.7405, 0.0256, 0.9972], ["Si", 0.4825, 0.7768, 0.9976], ["Si", 0.7682, 0.4795, 0.999], ["O", 0.0062, 0.2811, 0.777], ["Zr", 0.7645, 0.7, 0.6807], ["O", 0.1293, 0.4846, 0.5362], ["Zr", 0.7398, 0.2633, 0.6871], ["O", 0.3348, 0.1032, 0.5221], ["Zr", 0.9081, 0.6564, 0.8527], ["O", 0.5711, 0.6435, 0.6731], ["Zr", 0.7784, 0.1675, 0.5271], ["O", 0.2743, 0.376, 0.7083], ["O", 0.791, 0.5463, 0.8852], ["O", 0.8008, 0.014, 0.9514], ["Ta", 0.7724, 0.9833, 0.6152], ["Zr", 0.2583, 0.31, 0.6451], ["O", 0.8749, 0.8579, 0.591], ["Zr", 0.5339, 0.3145, 0.6019], ["Zr", 0.13, 0.8401, 0.9244], ["Ta", 0.6837, 0.6375, 0.7714], ["O", 0.2321, 0.8892, 0.8713], ["O", 0.2106, 0.0101, 0.9547], ["Zr", 0.4488, 0.456, 0.7129], ["O", 0.9563, 0.6628, 0.6651], ["O", 0.7268, 0.874, 0.6623], ["O", 0.8916, 0.3128, 0.542], ["O", 0.0818, 0.4982, 0.7292], ["Zr", 0.4796, 0.0441, 0.5517], ["Zr", 0.4622, 0.7145, 0.5004], ["O", 0.8675, 0.8419, 0.7235], ["Zr", 0.9567, 0.4831, 0.526], ["Zr", 0.5249, 0.1943, 0.8862], ["O", 0.3353, 0.6275, 0.7021], ["O", 0.9008, 0.3237, 0.6723], ["O", 0.5135, 0.6054, 0.7544], ["Zr", 0.7632, 0.8157, 0.531], ["O", 0.2171, 0.924, 0.6328], ["O", 0.8961, 0.8831, 0.4335], ["O", 0.3351, 0.6489, 0.8195], ["O", 0.4363, 0.3841, 0.7744], ["O", 0.1315, 0.341, 0.8964], ["O", 0.0187, 0.7714, 0.8014], ["O", 0.0655, 0.5484, 0.8715], ["Zr", 0.8751, 0.142, 0.7916], ["O", 0.4753, 0.1344, 0.818], ["Zr", 0.0398, 0.3749, 0.8408], ["O", 0.1901, 0.4937, 0.6405], ["O", 0.8995, 0.4837, 0.8212], ["O", 0.5503, 0.3447, 0.8525], ["O", 0.394, 0.0039, 0.4405], ["O", 0.8724, 0.0102, 0.8445], ["Zr", 0.926, 0.3063, 0.6113], ["Ta", 0.361, 0.0074, 0.6453], ["O", 0.6518, 0.5082, 0.8086], ["O", 0.7275, 0.2585, 0.8006], ["O", 0.5552, 0.484, 0.5799], ["O", 0.4466, 0.1364, 0.6104], ["Ta", 0.1555, 0.3508, 0.7547], ["O", 0.8994, 0.2545, 0.8548], ["O", 0.7716, 0.742, 0.8082], ["O", 0.823, 0.1325, 0.7319], ["Zr", 0.4541, 0.5093, 0.8279], ["O", 0.2568, 0.4562, 0.9605], ["O", 0.6535, 0.9529, 0.5772], ["O", 0.2473, 0.2022, 0.7631], ["O", 0.4173, 0.9163, 0.5938], ["O", 0.7208, 0.0895, 0.6626], ["O", 0.4554, 0.371, 0.6572], ["O", 0.1313, 0.7821, 0.7165], ["O", 0.6365, 0.7901, 0.7335], ["Zr", 0.2606, 0.8107, 0.5837], ["O", 0.7498, 0.6564, 0.6202], ["O", 0.6124, 0.1209, 0.4294], ["O", 0.0107, 0.7958, 0.8782], ["O", 0.7263, 0.9865, 0.7864], ["O", 0.2345, 0.958, 0.8011], ["Zr", 0.1354, 0.609, 0.6869], ["O", 0.5411, 0.7466, 0.9534], ["O", 0.9366, 0.4873, 0.5929], ["O", 0.1322, 0.6284, 0.4313], ["Ta", 0.4566, 0.7513, 0.7153], ["O", 0.536, 0.8566, 0.8343], ["O", 0.5407, 0.6052, 0.873], ["O", 0.6564, 0.0412, 0.8763], ["O", 0.125, 0.684, 0.5954], ["O", 0.0129, 0.0072, 0.776], ["Zr", 0.2542, 0.5284, 0.5797], ["O", 0.5057, 0.5736, 0.4599], ["Zr", 0.159, 0.1569, 0.9107], ["Zr", 0.0672, 0.9449, 0.8405], ["Zr", 0.6539, 0.6599, 0.9143], ["Ta", 0.0145, 0.8499, 0.7507], ["O", 0.7844, 0.5817, 0.7313], ["Zr", 0.5588, 0.6416, 0.6052], ["Zr", 0.2886, 0.127, 0.8159], ["O", 0.3339, 0.3636, 0.5892], ["O", 0.3394, 0.4641, 0.8756], ["Zr", 0.7452, 0.3856, 0.8526], ["O", 0.3115, 0.7772, 0.4583], ["O", 0.3758, 0.3793, 0.4288], ["O", 0.8495, 0.1268, 0.592], ["O", 0.7154, 0.2548, 0.9008], ["O", 0.1981, 0.8791, 0.5333], ["O", 0.3951, 0.8256, 0.7612], ["O", 0.1938, 0.4135, 0.8053], ["Zr", 0.9381, 0.6711, 0.6015], ["O", 0.4829, 0.2469, 0.945], ["O", 0.9924, 0.7956, 0.9632], ["Zr", 0.2705, 0.9696, 0.4862], ["O", 0.6999, 0.312, 0.6278], ["O", 0.3343, 0.1579, 0.8828], ["O", 0.6035, 0.7213, 0.5469], ["O", 0.4614, 0.8981, 0.5108], ["O", 0.7994, 0.9907, 0.5139], ["O", 0.3368, 0.6534, 0.5365], ["O", 0.9572, 0.4844, 0.4635], ["Zr", 0.3549, 0.822, 0.8235], ["Zr", 0.8341, 0.1074, 0.9002], ["O", 0.5733, 0.1114, 0.7307], ["O", 0.6153, 0.3607, 0.7221], ["O", 0.1211, 0.1452, 0.8448], ["O", 0.3742, 0.6649, 0.6111], ["O", 0.4485, 0.8972, 0.6809], ["O", 0.2228, 0.6805, 0.9196], ["O", 0.703, 0.5486, 0.9615], ["O", 0.0977, 0.264, 0.6183], ["O", 0.0218, 0.208, 0.9541], ["O", 0.8846, 0.6651, 0.5373], ["O", 0.774, 0.2416, 0.4698], ["O", 0.1053, 0.0152, 0.4559], ["O", 0.0331, 0.0196, 0.9015], ["O", 0.3679, 0.8712, 0.9883], ["Ta", 0.2108, 0.5115, 0.9067], ["Zr", 0.703, 0.9847, 0.7201], ["O", 0.6051, 0.1957, 0.5486], ["Zr", 0.5611, 0.2413, 0.7743], ["O", 0.757, 0.7915, 0.8821], ["O", 0.2884, 0.1404, 0.6715], ["O", 0.8732, 0.3786, 0.9839], ["Ta", 0.699, 0.9061, 0.8392], ["O", 0.1186, 0.6196, 0.9955], ["O", 0.6241, 0.1173, 0.9897], ["O", 0.7195, 0.7663, 0.4711]]}, "structure_after_r2scan": {"lattice_angstrom": [[10.88, 0.0, 0.0], [0.0, 10.88, 0.0], [0.0, 0.0, 32.525]], "sites_fractional": [["Si", 0.0029, 0.978, 0.4196], ["Si", 0.2838, 0.2921, 0.4022], ["Si", 0.0163, 0.5326, 0.4208], ["Si", 0.2355, 0.724, 0.4171], ["Si", 0.5015, 0.0308, 0.4116], ["Si", 0.7233, 0.2152, 0.4233], ["Si", 0.4764, 0.4908, 0.4192], ["Si", 0.7755, 0.791, 0.4243], ["Si", 0.1096, 0.3833, 0.3775], ["Si", 0.3783, 0.136, 0.3667], ["Si", 0.1306, 0.8698, 0.3757], ["Si", 0.3745, 0.6224, 0.3742], ["Si", 0.6316, 0.3782, 0.3832], ["Si", 0.8779, 0.1213, 0.3816], ["Si", 0.6236, 0.8791, 0.3796], ["Si", 0.871, 0.637, 0.3806], ["Si", 0.9952, 0.2465, 0.336], ["Si", 0.2478, 0.9987, 0.3331], ["Si", 0.9995, 0.7497, 0.3347], ["Si", 0.2486, 0.4978, 0.3338], ["Si", 0.5131, 0.2661, 0.3328], ["Si", 0.7519, 0.0007, 0.3361], ["Si", 0.5032, 0.7519, 0.3354], ["Si", 0.752, 0.503, 0.3377], ["Si", 0.125, 0.125, 0.2927], ["Si", 0.375, 0.375, 0.2927], ["Si", 0.125, 0.625, 0.2927], ["Si", 0.375, 0.875, 0.2927], ["Si", 0.625, 0.125, 0.2927], ["Si", 0.875, 0.375, 0.2927], ["Si", 0.625, 0.625, 0.2927], ["Si", 0.875, 0.875, 0.2927], ["Si", 0.0, 0.0, 0.2509], ["Si", 0.25, 0.25, 0.2509], ["Si", 0.0, 0.5, 0.2509], ["Si", 0.25, 0.75, 0.2509], ["Si", 0.5, 0.0, 0.2509], ["Si", 0.75, 0.25, 0.2509], ["Si", 0.5, 0.5, 0.2509], ["Si", 0.75, 0.75, 0.2509], ["Si", 0.125, 0.375, 0.2091], ["Si", 0.375, 0.125, 0.2091], ["Si", 0.125, 0.875, 0.2091], ["Si", 0.375, 0.625, 0.2091], ["Si", 0.625, 0.375, 0.2091], ["Si", 0.875, 0.125, 0.2091], ["Si", 0.625, 0.875, 0.2091], ["Si", 0.875, 0.625, 0.2091], ["Si", 0.0, 0.25, 0.1673], ["Si", 0.25, 0.0, 0.1673], ["Si", 0.0, 0.75, 0.1673], ["Si", 0.25, 0.5, 0.1673], ["Si", 0.5, 0.25, 0.1673], ["Si", 0.75, 0.0, 0.1673], ["Si", 0.5, 0.75, 0.1673], ["Si", 0.75, 0.5, 0.1673], ["Si", 0.125, 0.125, 0.1254], ["Si", 0.375, 0.375, 0.1254], ["Si", 0.125, 0.625, 0.1254], ["Si", 0.375, 0.875, 0.1254], ["Si", 0.625, 0.125, 0.1254], ["Si", 0.875, 0.375, 0.1254], ["Si", 0.625, 0.625, 0.1254], ["Si", 0.875, 0.875, 0.1254], ["Si", 0.0003, 0.0012, 0.0836], ["Si", 0.251, 0.2467, 0.0828], ["Si", 0.9987, 0.4991, 0.085], ["Si", 0.2555, 0.7462, 0.0842], ["Si", 0.5009, 0.0008, 0.0816], ["Si", 0.7476, 0.2497, 0.0831], ["Si", 0.5024, 0.4969, 0.0817], ["Si", 0.7479, 0.7501, 0.083], ["Si", 0.1194, 0.3692, 0.0438], ["Si", 0.3719, 0.1252, 0.0378], ["Si", 0.1274, 0.8725, 0.0447], ["Si", 0.38, 0.6231, 0.0395], ["Si", 0.6215, 0.3681, 0.0381], ["Si", 0.8771, 0.1277, 0.0417], ["Si", 0.6303, 0.8758, 0.0389], ["Si", 0.8687, 0.6181, 0.0432], ["Si", 0.9788, 0.2703, 0.9991], ["Si", 0.2667, 0.9716, 0.0001], ["Si", 0.0179, 0.7257, 0.0074], ["Si", 0.2223, 0.5144, 0.0054], ["Si", 0.5177, 0.2216, 0.9936], ["Si", 0.7393, 0.0252, 0.9985], ["Si", 0.4827, 0.773, 0.9985], ["Si", 0.7705, 0.4741, 0.9998], ["O", 0.9961, 0.2683, 0.7755], ["Zr", 0.7607, 0.69, 0.6804], ["O", 0.1216, 0.4784, 0.5372], ["Zr", 0.7311, 0.2517, 0.6852], ["O", 0.3249, 0.0979, 0.5225], ["Zr", 0.9019, 0.645, 0.8516], ["O", 0.5655, 0.6406, 0.6712], ["Zr", 0.7703, 0.1621, 0.5262], ["O", 0.2696, 0.3558, 0.7072], ["O", 0.7834, 0.5349, 0.8838], ["O", 0.7981, 0.0123, 0.9522], ["Ta", 0.7647, 0.9752, 0.6148], ["Zr", 0.2585, 0.2934, 0.6431], ["O", 0.8647, 0.8483, 0.5892], ["Zr", 0.5273, 0.3079, 0.5993], ["Zr", 0.1216, 0.8305, 0.9242], ["Ta", 0.6754, 0.6251, 0.7701], ["O", 0.2224, 0.8825, 0.8702], ["O", 0.2061, 0.9981, 0.9539], ["Zr", 0.4389, 0.4397, 0.7125], ["O", 0.9479, 0.6525, 0.6639], ["O", 0.7321, 0.8659, 0.663], ["O", 0.8876, 0.3027, 0.5421], ["O", 0.0774, 0.4858, 0.7239], ["Zr", 0.4684, 0.038, 0.5516], ["Zr", 0.4503, 0.7097, 0.4991], ["O", 0.862, 0.8228, 0.7253], ["Zr", 0.9501, 0.4734, 0.5244], ["Zr", 0.5154, 0.1841, 0.8868], ["O", 0.3283, 0.6136, 0.7005], ["O", 0.8953, 0.3042, 0.6707], ["O", 0.5068, 0.5921, 0.7518], ["Zr", 0.756, 0.8061, 0.5294], ["O", 0.2093, 0.9086, 0.6336], ["O", 0.8928, 0.8823, 0.4342], ["O", 0.3289, 0.6377, 0.82], ["O", 0.4285, 0.3725, 0.7747], ["O", 0.1217, 0.3312, 0.8946], ["O", 0.0117, 0.7585, 0.8011], ["O", 0.0552, 0.5369, 0.8706], ["Zr", 0.8644, 0.1298, 0.7902], ["O", 0.4655, 0.1216, 0.8186], ["Zr", 0.0312, 0.3631, 0.8391], ["O", 0.1893, 0.4768, 0.6392], ["O", 0.891, 0.4723, 0.8198], ["O", 0.5422, 0.3326, 0.8522], ["O", 0.3905, 0.0036, 0.4424], ["O", 0.8625, 0.9975, 0.8436], ["Zr", 0.9254, 0.2955, 0.6099], ["Ta", 0.3504, 0.9961, 0.6457], ["O", 0.6424, 0.4966, 0.8077], ["O", 0.717, 0.246, 0.7995], ["O", 0.5507, 0.4782, 0.5792], ["O", 0.4274, 0.1328, 0.6106], ["Ta", 0.1434, 0.3397, 0.7522], ["O", 0.8899, 0.2434, 0.8534], ["O", 0.7612, 0.7301, 0.8077], ["O", 0.8112, 0.1191, 0.7306], ["Zr", 0.4468, 0.4976, 0.8289], ["O", 0.2492, 0.4519, 0.96], ["O", 0.6401, 0.947, 0.5794], ["O", 0.2381, 0.1945, 0.7648], ["O", 0.4055, 0.9101, 0.5938], ["O", 0.7002, 0.0796, 0.6616], ["O", 0.4486, 0.3613, 0.6559], ["O", 0.1254, 0.7692, 0.7153], ["O", 0.6284, 0.778, 0.7331], ["Zr", 0.2531, 0.8009, 0.5825], ["O", 0.7442, 0.6482, 0.6196], ["O", 0.6074, 0.1202, 0.4313], ["O", 0.0012, 0.7861, 0.8779], ["O", 0.7165, 0.9736, 0.7857], ["O", 0.2217, 0.9452, 0.799], ["Zr", 0.1289, 0.6013, 0.6823], ["O", 0.5392, 0.7372, 0.9542], ["O", 0.9313, 0.4777, 0.5927], ["O", 0.1289, 0.6267, 0.4324], ["Ta", 0.4484, 0.7379, 0.7138], ["O", 0.5259, 0.8445, 0.8338], ["O", 0.5338, 0.5906, 0.8739], ["O", 0.6469, 0.0282, 0.8762], ["O", 0.1193, 0.6755, 0.5995], ["O", 0.0018, 0.996, 0.7756], ["Zr", 0.2504, 0.518, 0.579], ["O", 0.5013, 0.57, 0.4606], ["Zr", 0.1513, 0.1468, 0.9115], ["Zr", 0.0564, 0.9351, 0.8401], ["Zr", 0.6487, 0.6485, 0.9148], ["Ta", 0.0108, 0.8376, 0.7505], ["O", 0.7759, 0.5678, 0.7301], ["Zr", 0.5536, 0.6369, 0.604], ["Zr", 0.2788, 0.113, 0.816], ["O", 0.331, 0.3546, 0.5866], ["O", 0.3294, 0.4494, 0.8748], ["Zr", 0.7367, 0.3751, 0.8516], ["O", 0.3049, 0.7753, 0.4584], ["O", 0.3729, 0.3789, 0.4295], ["O", 0.8429, 0.1181, 0.5923], ["O", 0.7072, 0.2441, 0.9], ["O", 0.1885, 0.8731, 0.5332], ["O", 0.3862, 0.8094, 0.7603], ["O", 0.1773, 0.4132, 0.8013], ["Zr", 0.9298, 0.6618, 0.6001], ["O", 0.4783, 0.24, 0.9455], ["O", 0.9858, 0.7885, 0.9634], ["Zr", 0.2609, 0.9661, 0.4855], ["O", 0.69, 0.306, 0.6272], ["O", 0.3253, 0.1494, 0.883], ["O", 0.5961, 0.7161, 0.5461], ["O", 0.452, 0.8921, 0.512], ["O", 0.7859, 0.9846, 0.5148], ["O", 0.3264, 0.6486, 0.5363], ["O", 0.9578, 0.4779, 0.4627], ["Zr", 0.3447, 0.8112, 0.8224], ["Zr", 0.8224, 0.0955, 0.8988], ["O", 0.558, 0.0932, 0.7321], ["O", 0.6043, 0.3424, 0.7214], ["O", 0.1117, 0.134, 0.8444], ["O", 0.3687, 0.6561, 0.6103], ["O", 0.4427, 0.8875, 0.6809], ["O", 0.2124, 0.6702, 0.9175], ["O", 0.7062, 0.541, 0.9614], ["O", 0.0963, 0.2512, 0.6163], ["O", 0.0366, 0.2061, 0.9583], ["O", 0.8781, 0.6537, 0.5366], ["O", 0.7697, 0.2397, 0.4701], ["O", 0.0972, 0.0157, 0.4565], ["O", 0.0226, 0.0121, 0.9017], ["O", 0.3712, 0.8698, 0.9878], ["Ta", 0.2014, 0.4999, 0.9059], ["Zr", 0.6896, 0.973, 0.7198], ["O", 0.5961, 0.1889, 0.5487], ["Zr", 0.5495, 0.2273, 0.7744], ["O", 0.7476, 0.7812, 0.8816], ["O", 0.2726, 0.1253, 0.6722], ["O", 0.8768, 0.3746, 0.9845], ["Ta", 0.6889, 0.8928, 0.8383], ["O", 0.1181, 0.6185, 0.9954], ["O", 0.6235, 0.1166, 0.9904], ["O", 0.7195, 0.7598, 0.47]]}, "definitions": "The barrier for holes is the channel's valence edge less the insulator's, and that for electrons is the insulator's conduction edge less the channel's. By our own rule, the glass's valence edge passes over one filled level for every 20 anions, which in oxides usually puts it 0.2 to 0.7 eV under the highest, and with nitrogen can put it further. Its conduction edge passes over up to as many empty levels that are spread over fewer than ten atoms.", "run_times": ["r²SCAN and HSE06 on the channel's crystal in our DFT code (8 atoms): 26 s on 16 vCPUs (Intel Xeon).", "melt, quench and vibrations of the glass with PET-MAD, 6 runs (93 atoms): 1,764 to 1,951 s each on 4 vCPUs (AMD EPYC).", "r²SCAN relaxation of the glass in our DFT code, 6 runs (93 atoms): 109 to 373 s each on 16 vCPUs (AMD EPYC, Intel Xeon).", "levels of the glass in our DFT code, once with HSE06 and twice with dielectric-dependent PBE0, 6 runs (93 atoms): 173 to 375 s each on 16 vCPUs (AMD EPYC).", "melt and quench of the insulator on the channel with PET-MAD, 10 runs (228 atoms): 620 to 1,123 s each on 16 vCPUs (AMD EPYC, Intel Xeon).", "r²SCAN relaxation of the stack in our DFT code, 10 runs (228 atoms): 136 to 507 s each on 16 vCPUs (AMD EPYC, Intel Xeon)."]}